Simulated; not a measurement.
{"formula": "CmAg5", "space_group": "F-43m", "property": "relaxed structure and formation energy", "method": {"name": "r²SCAN", "program": "dft", "known_error": "On compounds of Pa to Cm in our tests, with or without rVV10, it missed over 50 measured formation enthalpies by 0.07 to 0.08 eV per atom and 147 volumes by 2.2% on average."}, "notes": ["DFT took every step of the relaxation. No distortion of lower symmetry was looked for, except any that an order of spins or orbitals brings, so the crystal may be unstable against one.", "The values with spin–orbit coupling rest on a further run, with no atom moved and the spins started along c. All the others leave it out. With Pa to Cm we haven't tested the coupling's effect on the formation energy against measurement, and it can differ much between functionals and between programs.", "The hull is built from a list of measured and predicted phases of these elements, in the same method. Most of those were relaxed by a learned potential and then loosely by DFT, which in a few left the potential's cell as it was.", "In our tests the cohesive energies of 22 transition metals missed by 0.4 eV per atom on average, and a compound carries its elements' errors in proportion.", "In our tests the cohesive energies of Th to Cm missed by up to 1 eV per atom.", "The density takes Cm's mass number as 247.", "The states at the Fermi level are averaged over about 0.1 eV.", "A label such as Ag1 counts that element's sites, in the structure's order.", "Nearly all the compounds of Cm from which the hull is built are copies of like elements' compounds, so a missing competing phase is likelier than usual.", "Curium has no stable isotope, so this crystal is radioactive.", "r²SCAN can choose the wrong magnetic order in a metal."], "caution": "Some of these results are doubtful; see the notes after them.", "structure": {"cell": {"a": 7.806}, "sites": [["Cm", "4a", 0, 0, 0], ["Ag", "4c", 0.25, 0.25, 0.25], ["Ag", "16e", 0.6244, 0.6244, 0.6244]], "relaxed_in": "r²SCAN", "before_relaxation": {"source": "a guess, made by putting other elements into another crystal's structure, with its cell estimated from like compounds, by learned potentials and a fit to DFT's volumes", "space_group": "F-43m", "cell": {"a": 7.826}, "sites": [["Cm", "4a", 0, 0, 0], ["Ag", "4c", 0.25, 0.25, 0.25], ["Ag", "16e", 0.6242, 0.6242, 0.6242]]}}, "values": {"formation_energy_eV_per_atom": -0.124, "energy_above_hull_meV_per_atom": 12, "cohesive_energy_eV_per_atom": 3.15, "band_gap_eV": 0.0, "states_at_fermi_level_per_eV_per_atom": 0.53, "unenhanced_sommerfeld_coefficient_mJ_per_K2_per_mol_of_atoms": 1.24, "density_g_per_cm3": 10.98, "volume_Å3_per_atom": 19.82, "magnetic_order": "ferromagnetic", "kind_of_order_is_decided_in_this_method": false, "net_moment_μB_per_formula_unit": 7.41, "formation_energy_with_spin_orbit_eV_per_atom": -0.119, "band_gap_with_spin_orbit_eV": 0.0, "states_at_fermi_level_with_spin_orbit_per_eV_per_atom": 0.5, "dimensions_of_bonding": 3, "is_polar": false, "nearest_neighbours_Å": {"Ag–Ag": 2.75, "Cm–Ag": 3.24}, "neighbours": {"Cm": "16 Ag (12 at 3.24 and 4 at 3.38 Å)", "Ag1": "12 Ag at 3.23 Å and 4 Cm at 3.38 Å", "Ag2": "9 Ag (3 at 2.75, 3 at 2.77 and 3 at 3.23 Å) and 3 Cm at 3.24 Å [icosahedron]"}, "lowest_mixture_of_other_formulas": [{"formula": "Cm14Ag51", "space_group": "P-6", "share_of_atoms": 0.774, "formation_energy_eV_per_atom": -0.176, "structure_is_by_analogy": true}, {"formula": "Ag", "share_of_atoms": 0.226}], "energy_above_that_mixture_meV_per_atom": 12}, "notes_on_the_results": {"notes": ["The formation energy is relative to antiferromagnetic distorted double hcp Cm and fcc Ag.", "Another structure of this formula, one built by analogy with a form of GdCu₅, in space group P6/mmm, lies 52 meV per atom above the crystal.", "The relaxed crystal is itself among the listed phases, one built by analogy with a form of SmAg₅.", "The magnetic order is undecided, since the lowest states are too close to rank with confidence."]}, "run_times": {"relaxation_and_ground_state": ["r²SCAN single point, 7 runs (spin-polarised): from 14 s (6 atoms, 432 k-points, light settings) to 28 s (12 atoms, 216 k-points, light settings) on 4 vCPUs, summing to 2.3 min.", "r²SCAN single point, 3 runs (spin-polarised): from 21 s (12 atoms, 256 k-points, light settings) to 2.4 min (24 atoms, 128 k-points, light settings) on 16 vCPUs, summing to 3.5 min.", "r²SCAN relaxation (6 atoms, 7×7×7 k-mesh, spin-polarised, 4 steps): 33 s on 4 vCPUs (AMD EPYC).", "r²SCAN single point with band energies (6 atoms, 1,024 k-points, bands at 72 k-points, spin-polarised): 39 s on 4 vCPUs (AMD EPYC).", "r²SCAN single point with density of states (6 atoms, 6×6×6 k-mesh, 12×12×12 k-mesh for the density of states, spin-polarised): 21 s on 4 vCPUs (AMD EPYC).", "r²SCAN+SOC single point with density of states (6 atoms, 6×6×6 k-mesh, 12×12×12 k-mesh for the density of states): 2.1 min on 16 vCPUs (Intel Xeon).", "Together these used 1.8 vCPU-hours."]}}